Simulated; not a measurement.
{"material": "R-3m RbErO₂(0001) on Pnma GeSe(100)", "family": "junctions of semiconductors and insulators", "design": {"substrate": "GeSe", "film": "RbErO2", "fit": 1}, "method": "One abrupt interface between two stoichiometric slabs in vacuum, at 0 K, with the film strained to the substrate. Indices are on the axes of each space group's standard setting. Each crystal was relaxed beforehand in r²SCAN+rVV10 in VASP. The learned potential PET-MAD ranked its faces and endings, and with D3 chose the arrangement, and but for magnetic metals and some other magnets set the film's thinning and inner displacements and each slab's far face, which DFT holds as they are. r²SCAN+rVV10 in our DFT code (PAW, 480 eV, dipole correction) relaxed up to 6 Å on each side of the interface, and the same atoms of each slab alone, for up to three pairs of endings. The values are those of the pair with the highest work of separation less the cost of its two cuts, which is the potential's less what the bare slabs gain in DFT. Band edges are those of the unstrained bulk crystals in HSE06, plus any spin–orbit shift from r²SCAN in VASP, lined up by the atoms' potentials in each slab's middle, and followed to the interface along any field there.", "check_against_measurements": {"summary": "The valence offsets were compared with published measurements on 103 pairs, whatever face was measured, and the conduction offsets on 40, many of them derived from measured gaps. They were 0.91 and 0.93 eV off (root mean square). Half of the valence offsets were within 0.38 eV, but 19 missed by over 1 eV, and the worst by 3.9 eV. Sorted afterwards, those with a face that is said to be made neutral by a partly filled plane, or with a warning of a field, did no better than predicting no change, and those with a gap of over 6 eV were about 1.2 eV off. The work and the dipole are unchecked. About a fifth of the library was added after this comparison: most of its magnets, ordered alloys and semimetals, every crystal of over 24 atoms, and those with Pr, Nd or a noble gas.", "properties": {"valence offset": {"bar": "missed, with a mean error in a change of 0.92 eV, against a bar of 0.35 and 1.76 for predicting no change", "least_change_taken_as_resolved": "0.95 eV"}, "conduction offset": {"bar": "missed, with a mean error in a change of 0.70 eV, against a bar of 0.35 and 1.42 for predicting no change", "least_change_taken_as_resolved": "0.95 eV"}}}, "known_limit": "Where our DFT code holds a lanthanide's 4f shell in the core, it uses pslibrary's PAW files with an added f projector. That projector was set by agreement with VASP, so a repeat in VASP isn't wholly independent.", "warnings": ["The 4f electrons of Er are held in the core, as for a trivalent atom, by pslibrary's PAW files with an added f projector that was set by agreement with VASP.", "Nothing tests how far the two crystals would react in time, or whether this interface could be grown. Other faces, endings or oxygen contents can give very different values."], "caution": "Some of these results are doubtful; see the notes after them.", "substrate": {"formula": "GeSe", "space_group": "Pnma", "lattice_lengths_A": [10.904, 3.785, 4.571], "face": "(100)", "cells_in_the_ending": 1, "outer_planes_before_relaxing": "GeSe, GeSe at 2.6 Å", "on_the_relaxed_bare_face": "each element's outermost atom lies at a depth of 0.0 Å for Ge and 0.2 Å for Se", "hse06_gap_eV": 1.33, "r2scan_rvv10_gap_without_spin_orbit_coupling_eV": 1.04, "spin_orbit_coupling_included": true, "bare_ionisation_energy_eV": 4.96, "bare_electron_affinity_eV": 3.63}, "film": {"formula": "RbErO2", "space_group": "R-3m", "lattice_lengths_A": [3.425, 3.425, 19.4], "face": "(0001)", "cells_in_the_ending": 2, "outer_planes_before_relaxing": "Rb, O₂ at 2.1 Å", "on_the_relaxed_bare_face": "each element's outermost atom lies at a depth of 0.0 Å for Rb, 1.8 Å for O and 2.9 Å for Er", "note": "The lattice lengths are the unstrained crystal's, and the bare levels the strained film's.", "hse06_gap_eV": 5.09, "r2scan_rvv10_gap_without_spin_orbit_coupling_eV": 4.09, "spin_orbit_coupling_included": true, "bare_ionisation_energy_eV": 2.21, "bare_electron_affinity_eV": -2.88}, "fit": "10 cells of RbErO₂(0001) on 6 of GeSe(100), with [1-540] along [001], in 103.8 Å² and 240 atoms; the film is strained by +4.1% and −1.8% in the plane and −0.6% along its normal", "values": {"valence_offset_eV": 0.31, "conduction_offset_eV": 4.06, "work_of_separation_J_per_m2": 0.27, "shortest_distance_across_A": 3.63, "interface_dipole_eV": -2.45, "alignment": "staggered (type II), with the lower conduction edge in GeSe and the higher valence edge in RbErO₂"}, "standard_errors": {}, "definitions": {"valence_offset_eV": "The film's valence edge less the substrate's.", "conduction_offset_eV": "The film's conduction edge less the substrate's.", "work_of_separation_J_per_m2": "The energy to part the interface into two relaxed slabs, with the film still strained.", "shortest_distance_across_A": "The shortest distance between an atom of the substrate and one of the film.", "interface_dipole_eV": "How far joining raises the film's levels against the substrate's, from where a common vacuum level puts them."}, "search": ["the learned potential PET-MAD, with D3's dispersion, relaxed 32 placings, and has a work of separation of 0.51 J/m² for this one", "GeSe ends, before relaxing and in one cell of its face, in GeSe, GeSe at 2.6 Å", "RbErO₂(0001) is made neutral by a partly filled outer plane, and ends, before relaxing and in 2 cells of its face, in Rb, O₂ at 2.1 Å", "the potential has no spin, and was given Y in place of Er"], "other_endings": [], "bonding": "shortest distance across 3.63 Å (Rb–Ge, the film's atom first); contacts within 1.17 times their covalent radii and 0.7 Å of both atoms' shortest: Rb–Ge 5.8 per nm² at 3.63–3.88 Å, Rb–Se 4.8 per nm² at 3.74–3.94 Å", "structure": {"cell_A": [[0.0, 9.142, 0.0], [-11.356, -4.571, 0.0], [0.0, 0.0, 60.48]], "symbols": "Ge Se Se Ge Ge Se Se Ge Ge Se Se Ge Ge Se Se Ge Ge Se Se Ge Ge Se Se Ge Ge Se Se Ge Ge Se Se Ge Ge Se Se Ge Ge Se Se Ge Ge Se Se Ge Ge Se Se Ge Ge Se Se Ge Ge Se Se Ge Ge Se Se Ge Ge Se Se Ge Ge Se Se Ge Ge Se Se Ge Ge Se Se Ge Ge Se Se Ge Ge Se Se Ge Ge Se Se Ge Ge Se Se Ge Ge Se Se Ge Ge Se Se Ge Ge Se Se Ge Ge Se Se Ge Ge Se Se Ge Ge Se Se Ge Ge Se Se Ge Rb O O Er Er O O Rb Rb O O Er Er O O Rb Rb O O Er Er O O Rb Rb O O Er Er O O Rb Rb O O Er Er O O Rb Rb O O Er Er O O Rb Rb O O Er Er O O Rb Rb O O Er Er O O Rb Rb O O Er Er O O Rb Rb O O Er Er O O Rb Rb O O Er Er O O Rb Rb O O Er Er O O Rb Rb O O Er Er O O Rb Rb O O Er Er O O Rb Rb O O Er Er O O Rb", "substrate_atoms": 120, "positions_from_the_learned_potential_A": [[-4.74, 2.82, 6.79], [-6.63, 4.54, 7.0], [-4.73, 2.26, 9.26], [-6.63, 0.55, 9.48], [-4.73, 4.04, 12.31], [-6.62, 2.34, 12.58], [-4.73, 0.05, 14.8], [-6.62, 1.75, 15.07], [-4.73, 2.82, 17.76], [-6.62, 4.52, 18.03], [-4.73, 2.23, 20.26], [-6.62, 0.53, 20.52], [-4.73, 4.04, 23.21], [-6.62, 2.34, 23.48], [-4.73, 0.05, 25.71], [-6.62, 1.75, 25.98], [-4.7, 2.78, 28.71], [-6.59, 4.49, 29.0], [-4.7, 2.15, 31.23], [-6.59, 0.41, 31.4], [-4.74, -1.75, 6.79], [-6.63, -0.03, 7.0], [-4.73, 6.83, 9.26], [-6.63, 5.12, 9.48], [-4.73, -0.53, 12.31], [-6.62, -2.23, 12.58], [-4.73, 4.62, 14.8], [-6.62, 6.33, 15.07], [-4.73, -1.75, 17.76], [-6.62, -0.05, 18.03], [-4.73, 6.81, 20.26], [-6.62, 5.1, 20.52], [-4.73, -0.53, 23.21], [-6.62, -2.23, 23.48], [-4.73, 4.62, 25.71], [-6.62, 6.33, 25.98], [-4.68, -1.79, 28.72], [-6.59, -0.1, 28.97], [-4.69, 6.72, 31.25], [-6.57, 5.03, 31.43], [-0.95, 2.82, 6.79], [-2.84, 4.54, 7.0], [-0.95, 2.26, 9.26], [-2.84, 0.55, 9.48], [-0.95, 4.04, 12.31], [-2.84, 2.34, 12.58], [-0.95, 0.05, 14.8], [-2.84, 1.75, 15.07], [-0.95, 2.82, 17.76], [-2.84, 4.52, 18.03], [-0.95, 2.23, 20.26], [-2.84, 0.53, 20.52], [-0.95, 4.04, 23.21], [-2.84, 2.34, 23.48], [-0.95, 0.05, 25.71], [-2.84, 1.75, 25.98], [-0.9, 2.77, 28.75], [-2.8, 4.48, 28.99], [-0.9, 2.15, 31.29], [-2.81, 0.47, 31.45], [-0.95, 7.39, 6.79], [-2.84, -0.03, 7.0], [-0.95, 6.83, 9.26], [-2.84, 5.12, 9.48], [-0.95, 8.61, 12.31], [-2.84, 6.91, 12.58], [-0.95, 4.62, 14.8], [-2.84, 6.33, 15.07], [-0.95, 7.39, 17.76], [-2.84, -0.05, 18.03], [-0.95, 6.81, 20.26], [-2.84, 5.1, 20.52], [-0.95, 8.61, 23.21], [-2.84, 6.91, 23.48], [-0.95, 4.62, 25.71], [-2.84, 6.33, 25.98], [-0.91, 7.34, 28.75], [-2.8, -0.09, 29.02], [-0.92, 6.72, 31.29], [-2.82, 4.99, 31.42], [-8.52, -1.75, 6.79], [-10.41, -0.03, 7.0], [-8.52, -2.31, 9.26], [-10.41, -4.02, 9.48], [-8.52, -0.53, 12.31], [-10.41, -2.23, 12.58], [-8.52, 4.62, 14.8], [-10.41, -2.82, 15.07], [-8.52, -1.75, 17.76], [-10.41, -0.05, 18.03], [-8.52, -2.34, 20.26], [-10.41, -4.04, 20.52], [-8.52, -0.53, 23.21], [-10.41, -2.23, 23.48], [-8.52, 4.62, 25.71], [-10.41, -2.82, 25.98], [-8.49, -1.8, 28.73], [-10.38, -0.08, 29.03], [-8.47, -2.42, 31.27], [-10.37, -4.15, 31.44], [-8.52, 2.82, 6.79], [-10.41, 4.54, 7.0], [-8.52, 2.26, 9.26], [-10.41, 0.55, 9.48], [-8.52, 4.04, 12.31], [-10.41, 2.34, 12.58], [-8.52, 0.05, 14.8], [-10.41, 1.75, 15.07], [-8.52, 2.82, 17.76], [-10.41, 4.52, 18.03], [-8.52, 2.23, 20.26], [-10.41, 0.53, 20.52], [-8.52, 4.04, 23.21], [-10.41, 2.34, 23.48], [-8.52, 0.05, 25.71], [-10.41, 1.75, 25.98], [-8.48, 2.77, 28.75], [-10.38, 4.48, 29.0], [-8.47, 2.14, 31.28], [-10.36, 0.45, 31.47], [-10.19, -2.46, 53.69], [-0.23, 1.0, 51.73], [-10.54, -0.45, 51.85], [-8.6, -1.17, 50.74], [-0.67, 2.93, 50.61], [-10.11, -2.38, 49.48], [-2.22, 1.69, 49.53], [-10.55, -0.45, 47.43], [-0.33, 0.93, 47.43], [-0.7, 2.91, 45.34], [-8.65, -1.2, 45.34], [-2.22, 1.69, 44.22], [-10.17, -2.43, 44.22], [-10.56, -0.45, 43.1], [-0.34, 0.92, 43.1], [-8.66, -1.21, 41.01], [-0.71, 2.91, 41.01], [-10.24, -2.47, 39.02], [-9.06, 0.77, 38.98], [-0.39, 0.89, 37.71], [-10.6, -0.47, 37.86], [-8.77, -1.27, 36.76], [-0.73, 2.91, 36.66], [-10.13, -2.33, 34.72], [-3.38, 7.59, 53.69], [-4.77, 6.48, 51.73], [-3.73, 0.47, 51.85], [-1.79, -0.26, 50.74], [-5.21, -0.73, 50.61], [-3.3, 7.67, 49.48], [-6.76, -1.97, 49.53], [-3.74, 0.47, 47.43], [-4.87, 6.41, 47.43], [-5.24, -0.74, 45.34], [-1.83, -0.29, 45.34], [-6.77, -1.97, 44.22], [-3.36, 7.63, 44.22], [-3.75, 0.46, 43.1], [-4.89, 6.4, 43.1], [-1.85, -0.29, 41.01], [-5.25, -0.75, 41.01], [-3.43, 7.58, 39.02], [-2.24, 1.68, 38.98], [-4.94, 6.37, 37.72], [-3.78, 0.44, 37.85], [-1.96, -0.37, 36.76], [-5.27, -0.75, 36.65], [-3.33, 7.63, 34.72], [-7.92, 3.94, 53.69], [-9.31, 2.82, 51.73], [-8.27, -3.19, 51.85], [-6.33, 5.23, 50.74], [-9.76, 4.76, 50.61], [-7.84, 4.01, 49.48], [-11.3, 3.51, 49.53], [-8.28, -3.19, 47.43], [-9.42, 2.75, 47.43], [-9.78, 4.74, 45.34], [-6.38, 5.2, 45.34], [-11.31, 3.52, 44.22], [-7.9, 3.97, 44.22], [-8.29, -3.2, 43.1], [-9.43, 2.75, 43.1], [-6.39, 5.19, 41.01], [-9.8, 4.73, 41.01], [-7.97, 3.93, 39.02], [-6.79, -1.98, 38.97], [-9.48, 2.71, 37.73], [-8.32, -3.22, 37.84], [-6.51, 5.11, 36.75], [-9.82, 4.73, 36.65], [-7.99, 3.93, 34.71], [-1.11, 4.85, 53.69], [-2.5, 3.74, 51.73], [-1.46, 6.87, 51.85], [-10.88, 1.57, 50.74], [-2.94, 5.67, 50.61], [-1.03, 4.93, 49.48], [-4.49, 4.43, 49.53], [-1.47, 6.87, 47.43], [-2.6, 3.67, 47.43], [-2.97, 5.66, 45.34], [-10.92, 1.54, 45.34], [-4.5, 4.43, 44.22], [-1.09, 4.89, 44.22], [-1.48, 6.86, 43.1], [-2.61, 3.66, 43.1], [-10.93, 1.53, 41.01], [-2.98, 5.65, 41.01], [-1.16, 4.84, 39.03], [-11.33, 3.51, 38.98], [-2.66, 3.63, 37.73], [-1.51, 6.84, 37.85], [-11.04, 1.46, 36.76], [-3.0, 5.65, 36.66], [-1.05, 4.92, 34.73], [-5.65, 1.19, 53.69], [-7.04, 0.08, 51.73], [-6.0, 3.21, 51.85], [-4.06, 2.48, 50.74], [-7.48, 2.02, 50.61], [-5.57, 1.27, 49.48], [-9.03, 0.77, 49.53], [-6.01, 3.21, 47.43], [-7.15, 0.01, 47.43], [-7.51, 2.0, 45.34], [-4.11, 2.46, 45.34], [-9.04, 0.77, 44.22], [-5.63, 1.23, 44.22], [-6.02, 3.2, 43.1], [-7.16, 0.0, 43.1], [-4.12, 2.45, 41.01], [-7.52, 1.99, 41.01], [-5.7, 1.18, 39.03], [-4.52, 4.43, 38.98], [-7.2, -0.03, 37.72], [-6.06, 3.19, 37.85], [-4.23, 2.38, 36.78], [-7.55, 1.99, 36.66], [-5.56, 1.32, 34.76]], "relaxed_positions_A": [[-4.74, 2.82, 6.79], [-6.63, 4.54, 7.0], [-4.73, 2.26, 9.26], [-6.63, 0.55, 9.48], [-4.73, 4.04, 12.31], [-6.62, 2.34, 12.58], [-4.73, 0.05, 14.8], [-6.62, 1.75, 15.07], [-4.73, 2.82, 17.76], [-6.62, 4.52, 18.03], [-4.73, 2.23, 20.26], [-6.62, 0.53, 20.52], [-4.73, 4.04, 23.21], [-6.62, 2.34, 23.48], [-4.73, 0.05, 25.71], [-6.62, 1.75, 25.98], [-4.72, 2.78, 28.73], [-6.61, 4.5, 28.99], [-4.72, 2.17, 31.24], [-6.61, 0.43, 31.4], [-4.74, -1.75, 6.79], [-6.63, -0.03, 7.0], [-4.73, 6.83, 9.26], [-6.63, 5.12, 9.48], [-4.73, -0.53, 12.31], [-6.62, -2.23, 12.58], [-4.73, 4.62, 14.8], [-6.62, 6.33, 15.07], [-4.73, -1.75, 17.76], [-6.62, -0.05, 18.03], [-4.73, 6.81, 20.26], [-6.62, 5.1, 20.52], [-4.73, -0.53, 23.21], [-6.62, -2.23, 23.48], [-4.73, 4.62, 25.71], [-6.62, 6.33, 25.98], [-4.7, -1.78, 28.73], [-6.61, -0.08, 28.95], [-4.71, 6.75, 31.25], [-6.58, 5.05, 31.44], [-0.95, 2.82, 6.79], [-2.84, 4.54, 7.0], [-0.95, 2.26, 9.26], [-2.84, 0.55, 9.48], [-0.95, 4.04, 12.31], [-2.84, 2.34, 12.58], [-0.95, 0.05, 14.8], [-2.84, 1.75, 15.07], [-0.95, 2.82, 17.76], [-2.84, 4.52, 18.03], [-0.95, 2.23, 20.26], [-2.84, 0.53, 20.52], [-0.95, 4.04, 23.21], [-2.84, 2.34, 23.48], [-0.95, 0.05, 25.71], [-2.84, 1.75, 25.98], [-0.92, 2.78, 28.77], [-2.82, 4.49, 28.98], [-0.92, 2.18, 31.3], [-2.82, 0.49, 31.47], [-0.95, 7.39, 6.79], [-2.84, -0.03, 7.0], [-0.95, 6.83, 9.26], [-2.84, 5.12, 9.48], [-0.95, 8.61, 12.31], [-2.84, 6.91, 12.58], [-0.95, 4.62, 14.8], [-2.84, 6.33, 15.07], [-0.95, 7.39, 17.76], [-2.84, -0.05, 18.03], [-0.95, 6.81, 20.26], [-2.84, 5.1, 20.52], [-0.95, 8.61, 23.21], [-2.84, 6.91, 23.48], [-0.95, 4.62, 25.71], [-2.84, 6.33, 25.98], [-0.93, 7.34, 28.76], [-2.81, -0.07, 29.01], [-0.93, 6.74, 31.29], [-2.84, 5.02, 31.43], [-8.52, -1.75, 6.79], [-10.41, -0.03, 7.0], [-8.52, -2.31, 9.26], [-10.41, -4.02, 9.48], [-8.52, -0.53, 12.31], [-10.41, -2.23, 12.58], [-8.52, 4.62, 14.8], [-10.41, -2.82, 15.07], [-8.52, -1.75, 17.76], [-10.41, -0.05, 18.03], [-8.52, -2.34, 20.26], [-10.41, -4.04, 20.52], [-8.52, -0.53, 23.21], [-10.41, -2.23, 23.48], [-8.52, 4.62, 25.71], [-10.41, -2.82, 25.98], [-8.51, -1.79, 28.74], [-10.39, -0.07, 29.02], [-8.49, -2.4, 31.26], [-10.39, -4.13, 31.44], [-8.52, 2.82, 6.79], [-10.41, 4.54, 7.0], [-8.52, 2.26, 9.26], [-10.41, 0.55, 9.48], [-8.52, 4.04, 12.31], [-10.41, 2.34, 12.58], [-8.52, 0.05, 14.8], [-10.41, 1.75, 15.07], [-8.52, 2.82, 17.76], [-10.41, 4.52, 18.03], [-8.52, 2.23, 20.26], [-10.41, 0.53, 20.52], [-8.52, 4.04, 23.21], [-10.41, 2.34, 23.48], [-8.52, 0.05, 25.71], [-10.41, 1.75, 25.98], [-8.5, 2.78, 28.75], [-10.4, 4.49, 28.99], [-8.48, 2.17, 31.28], [-10.38, 0.47, 31.48], [-10.21, -2.47, 53.64], [-0.24, 0.99, 51.69], [-10.55, -0.45, 51.8], [-8.62, -1.18, 50.7], [-0.68, 2.92, 50.57], [-10.12, -2.39, 49.43], [-2.23, 1.68, 49.49], [-10.57, -0.45, 47.39], [-0.35, 0.92, 47.39], [-0.71, 2.91, 45.29], [-8.66, -1.21, 45.29], [-2.24, 1.68, 44.17], [-10.19, -2.43, 44.17], [-10.58, -0.46, 43.06], [-0.36, 0.91, 43.06], [-8.67, -1.21, 40.96], [-0.72, 2.9, 40.96], [-10.24, -2.47, 38.91], [-9.05, 0.78, 38.86], [-0.39, 0.89, 37.68], [-10.59, -0.47, 37.81], [-8.77, -1.28, 36.74], [-0.72, 2.91, 36.62], [-10.13, -2.35, 34.75], [-3.39, 7.59, 53.64], [-4.78, 6.48, 51.69], [-3.74, 0.46, 51.8], [-1.8, -0.26, 50.7], [-5.23, -0.73, 50.57], [-3.31, 7.67, 49.43], [-6.77, -1.98, 49.49], [-3.75, 0.46, 47.39], [-4.89, 6.4, 47.39], [-5.25, -0.75, 45.29], [-1.85, -0.29, 45.29], [-6.78, -1.98, 44.17], [-3.37, 7.62, 44.17], [-3.76, 0.45, 43.06], [-4.9, 6.4, 43.06], [-1.86, -0.3, 40.96], [-5.27, -0.76, 40.96], [-3.43, 7.58, 38.91], [-2.24, 1.69, 38.86], [-4.94, 6.37, 37.68], [-3.78, 0.44, 37.81], [-1.96, -0.37, 36.73], [-5.27, -0.75, 36.61], [-3.35, 7.64, 34.74], [-7.94, 3.93, 53.64], [-9.32, 2.82, 51.69], [-8.28, -3.2, 51.8], [-6.35, 5.22, 50.7], [-9.77, 4.75, 50.57], [-7.85, 4.01, 49.43], [-11.31, 3.51, 49.49], [-8.3, -3.19, 47.39], [-9.43, 2.75, 47.39], [-9.8, 4.74, 45.29], [-6.39, 5.19, 45.29], [-11.32, 3.51, 44.17], [-7.92, 3.97, 44.17], [-8.31, -3.2, 43.06], [-9.44, 2.74, 43.06], [-6.4, 5.19, 40.96], [-9.81, 4.73, 40.96], [-7.97, 3.93, 38.91], [-6.78, -1.97, 38.85], [-9.48, 2.72, 37.69], [-8.32, -3.21, 37.8], [-6.51, 5.11, 36.72], [-9.81, 4.74, 36.61], [-7.95, 3.95, 34.75], [-1.12, 4.84, 53.64], [-2.51, 3.73, 51.69], [-1.47, 6.86, 51.8], [-10.89, 1.56, 50.7], [-2.96, 5.67, 50.57], [-1.04, 4.92, 49.43], [-4.5, 4.42, 49.49], [-1.48, 6.86, 47.39], [-2.62, 3.66, 47.39], [-2.98, 5.65, 45.29], [-10.93, 1.54, 45.29], [-4.51, 4.42, 44.17], [-1.1, 4.88, 44.17], [-1.49, 6.85, 43.06], [-2.63, 3.65, 43.06], [-10.94, 1.53, 40.96], [-3.0, 5.64, 40.96], [-1.16, 4.84, 38.91], [-11.32, 3.51, 38.85], [-2.66, 3.63, 37.69], [-1.51, 6.84, 37.8], [-11.04, 1.46, 36.73], [-3.0, 5.65, 36.61], [-1.08, 4.89, 34.76], [-5.66, 1.19, 53.64], [-7.05, 0.08, 51.69], [-6.01, 3.2, 51.8], [-4.08, 2.48, 50.7], [-7.5, 2.01, 50.57], [-5.58, 1.27, 49.43], [-9.04, 0.77, 49.49], [-6.02, 3.2, 47.39], [-7.16, 0.01, 47.39], [-7.53, 1.99, 45.29], [-4.12, 2.45, 45.29], [-9.05, 0.77, 44.17], [-5.65, 1.22, 44.17], [-6.04, 3.2, 43.06], [-7.17, -0.0, 43.06], [-4.13, 2.44, 40.96], [-7.54, 1.99, 40.96], [-5.7, 1.19, 38.91], [-4.51, 4.43, 38.86], [-7.2, -0.03, 37.68], [-6.06, 3.19, 37.81], [-4.23, 2.38, 36.74], [-7.54, 1.99, 36.62], [-5.58, 1.3, 34.78]], "largest_force_eV_per_A": 0.027}, "notes_on_the_results": {"warnings": ["Alone, the slab of RbErO₂ has states deep in its gap, as a face that isn't fully reconstructed does. Its bare levels, the dipole and the work may therefore be far from a real surface's, and so may the line-up where the crystals hardly bond.", "The calculated cell of GeSe differs in shape from its measured one by over 5%, so the fit and the strains may not be the real crystal's."]}, "run_times": ["structure search with the learned potential PET-MAD and D3 (240 atoms): 389 s on 16 vCPUs (AMD EPYC).", "r²SCAN+rVV10 potentials and edges of a bulk crystal in our DFT code, 2 runs (4 to 8 atoms): 5 to 7 s each on 16 vCPUs (AMD EPYC).", "HSE06 band edges of a bulk crystal in our DFT code (8 atoms): 10 s on 16 vCPUs (AMD EPYC).", "HSE06 band edges of a bulk crystal in our DFT code (4 atoms): 30 s on 16 vCPUs (Intel Xeon).", "r²SCAN+rVV10 relaxation of a slab in our DFT code, 2 runs (120 to 240 atoms): 170 to 1,492 s each on 16 vCPUs (Intel Xeon).", "r²SCAN+rVV10 single point of a slab in our DFT code (240 atoms): 537 s on 60 vCPUs (AMD EPYC).", "r²SCAN+rVV10 single point of a slab in our DFT code (120 atoms): 452 s on 16 vCPUs (Intel Xeon).", "r²SCAN+rVV10 relaxation of a slab in our DFT code (120 atoms): 1,035 s on 16 vCPUs (Intel Xeon).", "r²SCAN+rVV10 single point of a slab in our DFT code (120 atoms): 379 s on 16 vCPUs (Intel Xeon)."]}